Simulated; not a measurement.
{"formula": "BiTeI", "space_group": "P3m1", "property": "the gap in a hybrid whose exact exchange follows the crystal's screening at every distance", "method": {"name": "a range-separated dielectric-dependent hybrid, starting from the crystal as relaxed in r²SCAN+rVV10", "program": "dft", "run_in": "DD-RSH-CAM with spin–orbit coupling", "in_general": "DD-RSH-CAM (Chen et al., 2018, Phys. Rev. Materials 2, 073803) has full exact exchange at short range, and at long range a share 1/ε∞, by r²SCAN. Elements beyond Ni bring spin–orbit coupling, except beside some lanthanides. Zero-point motion is omitted. On 37 semiconductors without O or Cu, at measured cells, its mean error was 0.16 eV, and plain HSE06's 0.22. Many oxides' gaps are 0.5 to 1 eV too wide. The DFT code gives the permittivity, the screening and the levels. Our own scripts fit the range, and find the band edges, taking levels between the k-mesh's points from a like hybrid of shorter range.", "caveats": ["It is sometimes given in P3, a subgroup of this structure's P3m1."]}, "caution": "Some of these results are doubtful; see the notes after them.", "values": {"band_gap_by_DD-RSH-CAM_in_eV": 0.61, "excess_of_the_least_direct_gap_over_the_band_gap_by_DD-RSH-CAM_in_eV": 0.02, "electronic_permittivity_by_r²SCAN": 10.47, "inverse_range_of_the_screening_in_Å⁻¹": 1.13}, "structure": {"cell": {"a": 4.357, "c": 7.012}, "sites": [["Bi", "1a", 0, 0, 0], ["Te", "1b", "1/3", "2/3", 0.2426], ["I", "1c", "2/3", "1/3", 0.7005]], "relaxed_in": "r²SCAN+rVV10", "starting_structure": "a calculated one from the Materials Project"}, "notes_on_the_results": {"notes": ["The DFT code calculated the crystal as relaxed in r²SCAN+rVV10, with no atom moved, and made its orbitals self-consistent in the dielectric-dependent hybrid DD-RSH-CAM. Here its share of exact exchange falls from 100% at short range to 9.6% at long range, and the rest is PBE's. The share is half way down when two electrons are 0.42 Å apart.", "The share at long range is the inverse of the electronic permittivity, which by perturbation theory in r²SCAN is 10.5, the mean of the principal values 7.3, 12.0 and 12.0. One share is a rough description of screening that differs so much by direction.", "The inverse range, μ = 1.13 Å⁻¹, is fitted to the screening, as calculated at 488 wavevectors in the random-phase approximation on r²SCAN's bands.", "Band gap in DD-RSH-CAM, with spin–orbit coupling: 0.61 eV, indirect, from a point near k = (0.03, 0.03, 0.5) to a point near k = (0.03, 0, 0.5). At their nearest, the two edges' k-points lie 0.04 Å⁻¹ apart. The least direct gap is 0.63 eV, at a point near k = (0.03, 0, 0.5). Without the coupling the band gap is 1.75 eV. Here k is in the reciprocal axes of the conventional cell."]}, "run_times": {"this_calculation": ["r²SCAN DFPT permittivity and Born charges with their ground state (3 atoms, 144 k-points, 144-point k-mesh for the field's response in a reduced basis): 2.9 min on 4 vCPUs (Intel Xeon).", "RPA@r²SCAN dielectric matrix at one q-point with its ground state (3 atoms, 9 k-points, 1,035 empty bands, 150 eV screening cutoff): 37 s on 16 vCPUs (Intel Xeon).", "DD-RSH-CAM single point (3 atoms, 144 k-points): 32 s on 16 vCPUs (Intel Xeon).", "DD-RSH-CAM's screened stand-in single point with band energies (3 atoms, 144 k-points, bands at 1 k-point): 43 s on 16 vCPUs (Intel Xeon).", "r²SCAN+SOC single point with band energies (3 atoms, 75 k-points, with a search for the band edges over many further k-points): 1.7 min on 4 vCPUs (Intel Xeon).", "DD-RSH-CAM+SOC single point (3 atoms, 144 k-points): 2.1 min on 16 vCPUs (Intel Xeon).", "DD-RSH-CAM's screened stand-in+SOC single point with band energies (3 atoms, 144 k-points, bands at 3 k-points): 3.5 min on 16 vCPUs (Intel Xeon).", "Together these used 2.3 vCPU-hours."]}}